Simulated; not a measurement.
{"formula": "Fe9O10", "space_group": "P-1", "property": "infrared spectrum", "method": {"name": "r²SCAN+U (U = 2.5 eV on Fe), from the harmonic vibrations at Γ and the Born charges, with those charges from Berry phases, and with the electronic permittivity in HSE06", "program": "dft", "known_error": "In our tests of r²SCAN on 200 measured infrared and Raman lines of 41 crystals, half of the frequencies were within 1.6% and nine in ten within 7%, soft ones worst, but no intensity was compared with a measurement; none of those tests was on a magnet."}, "notes": ["In our tests HSE06's electronic permittivity was 5% below the measured one in MnO, and 7 to 25% below PBEsol+U's in four oxides.", "By symmetry, the optical modes are 27Ag, seen in Raman spectra alone; and 27Au, seen in infrared spectra alone.", "Only a few kinds of bond are examined in naming a mode's motion, so it may also stretch others.", "The lines are at their harmonic, transverse frequencies. Stability away from Γ wasn't calculated. Intensities are areas, averaged over directions and for a mole of the formula as it's written. A relative one has the largest as 100, and is null where symmetry forbids the line. Only the main shares of the kinetic energy are given.", "The remaining notes are on the crystal's structure and ground state.", "In our tests on oxides, the gap in r²SCAN with a U missed measured ones by 0.5 eV on average, and was about as often too wide as too narrow.", "r²SCAN+U can choose the wrong magnetic order, or give one to a crystal that really has none."], "caution": "Some of these results are doubtful; see the notes after them.", "values": {"infrared_active_lines": 27, "strongest_line_cm-1": 289, "its_intensity_km_per_mol": 2366, "total_intensity_km_per_mol": 13692, "highest_polar_longitudinal_frequency_cm-1": 596, "lines": [{"frequency_cm-1": 119, "symmetry": "Au", "relative_intensity": 0, "raman_active": false, "kinetic_energy": "Fe 93%"}, {"frequency_cm-1": 122, "symmetry": "Ag", "relative_intensity": null, "raman_active": true, "kinetic_energy": "Fe 91%"}, {"frequency_cm-1": 130, "symmetry": "Ag", "relative_intensity": null, "raman_active": true, "kinetic_energy": "Fe 93%"}, {"frequency_cm-1": 134, "symmetry": "Au", "relative_intensity": 0, "raman_active": false, "kinetic_energy": "Fe 97%"}, {"frequency_cm-1": 147, "symmetry": "Ag", "relative_intensity": null, "raman_active": true, "kinetic_energy": "Fe 94%"}, {"frequency_cm-1": 163, "symmetry": "Ag", "relative_intensity": null, "raman_active": true, "kinetic_energy": "Fe 92%"}, {"frequency_cm-1": 167, "symmetry": "Au", "relative_intensity": 0, "raman_active": false, "kinetic_energy": "Fe 97%"}, {"frequency_cm-1": 170, "symmetry": "Au", "relative_intensity": 1, "raman_active": false, "kinetic_energy": "Fe 95%"}, {"frequency_cm-1": 174, "symmetry": "Ag", "relative_intensity": null, "raman_active": true, "kinetic_energy": "Fe 93%"}, {"frequency_cm-1": 178, "symmetry": "Ag", "relative_intensity": null, "raman_active": true, "kinetic_energy": "Fe 95%"}, {"frequency_cm-1": 179, "symmetry": "Au", "relative_intensity": 0, "raman_active": false, "kinetic_energy": "Fe 95%"}, {"frequency_cm-1": 182, "symmetry": "Au", "relative_intensity": 0, "raman_active": false, "kinetic_energy": "Fe 93%"}, {"frequency_cm-1": 182, "symmetry": "Ag", "relative_intensity": null, "raman_active": true, "kinetic_energy": "Fe 91%"}, {"frequency_cm-1": 191, "symmetry": "Au", "relative_intensity": 1, "raman_active": false, "kinetic_energy": "Fe 94%"}, {"frequency_cm-1": 195, "symmetry": "Au", "relative_intensity": 12, "raman_active": false, "kinetic_energy": "Fe 90%"}, {"frequency_cm-1": 201, "symmetry": "Ag", "relative_intensity": null, "raman_active": true, "kinetic_energy": "Fe 95%"}, {"frequency_cm-1": 220, "symmetry": "Au", "relative_intensity": 0, "raman_active": false, "kinetic_energy": "Fe 92%"}, {"frequency_cm-1": 236, "symmetry": "Ag", "relative_intensity": null, "raman_active": true, "kinetic_energy": "Fe 93%"}, {"frequency_cm-1": 243, "symmetry": "Au", "relative_intensity": 1, "raman_active": false, "kinetic_energy": "Fe 84%, O 16%"}, {"frequency_cm-1": 259, "symmetry": "Ag", "relative_intensity": null, "raman_active": true, "kinetic_energy": "Fe 87%"}, {"frequency_cm-1": 270, "symmetry": "Au", "relative_intensity": 44, "raman_active": false, "kinetic_energy": "Fe 66%, O 34%"}, {"frequency_cm-1": 275, "symmetry": "Ag", "relative_intensity": null, "raman_active": true, "kinetic_energy": "O 57%, Fe 43%"}, {"frequency_cm-1": 285, "symmetry": "Ag", "relative_intensity": null, "raman_active": true, "kinetic_energy": "O 55%, Fe 45%"}, {"frequency_cm-1": 289, "symmetry": "Au", "relative_intensity": 100, "raman_active": false, "kinetic_energy": "O 81%, Fe 19%", "motion": "stretches Fe–O"}, {"frequency_cm-1": 297, "symmetry": "Au", "relative_intensity": 48, "raman_active": false, "kinetic_energy": "Fe 58%, O 42%"}, {"frequency_cm-1": 298, "symmetry": "Ag", "relative_intensity": null, "raman_active": true, "kinetic_energy": "O 97%", "motion": "stretches Fe–O"}, {"frequency_cm-1": 301, "symmetry": "Ag", "relative_intensity": null, "raman_active": true, "kinetic_energy": "Fe 82%, O 18%"}, {"frequency_cm-1": 305, "symmetry": "Au", "relative_intensity": 57, "raman_active": false, "kinetic_energy": "O 74%, Fe 26%", "motion": "stretches Fe–O"}, {"frequency_cm-1": 315, "symmetry": "Ag", "relative_intensity": null, "raman_active": true, "kinetic_energy": "O 85%", "motion": "stretches Fe–O"}, {"frequency_cm-1": 326, "symmetry": "Au", "relative_intensity": 28, "raman_active": false, "kinetic_energy": "O 70%, Fe 30%", "motion": "stretches Fe–O"}, {"frequency_cm-1": 336, "symmetry": "Au", "relative_intensity": 22, "raman_active": false, "kinetic_energy": "O 80%, Fe 20%", "motion": "stretches Fe–O"}, {"frequency_cm-1": 341, "symmetry": "Ag", "relative_intensity": null, "raman_active": true, "kinetic_energy": "O 91%", "motion": "stretches Fe–O"}, {"frequency_cm-1": 343, "symmetry": "Au", "relative_intensity": 86, "raman_active": false, "kinetic_energy": "O 77%, Fe 23%", "motion": "stretches Fe–O"}, {"frequency_cm-1": 352, "symmetry": "Au", "relative_intensity": 2, "raman_active": false, "kinetic_energy": "O 82%, Fe 18%", "motion": "stretches Fe–O"}, {"frequency_cm-1": 355, "symmetry": "Ag", "relative_intensity": null, "raman_active": true, "kinetic_energy": "O 90%", "motion": "stretches Fe–O"}, {"frequency_cm-1": 366, "symmetry": "Ag", "relative_intensity": null, "raman_active": true, "kinetic_energy": "O 94%", "motion": "stretches Fe–O"}, {"frequency_cm-1": 370, "symmetry": "Au", "relative_intensity": 71, "raman_active": false, "kinetic_energy": "O 88%", "motion": "stretches Fe–O"}, {"frequency_cm-1": 376, "symmetry": "Ag", "relative_intensity": null, "raman_active": true, "kinetic_energy": "O 87%", "motion": "stretches Fe–O"}, {"frequency_cm-1": 389, "symmetry": "Au", "relative_intensity": 14, "raman_active": false, "kinetic_energy": "O 83%, Fe 17%", "motion": "stretches Fe–O"}, {"frequency_cm-1": 401, "symmetry": "Au", "relative_intensity": 69, "raman_active": false, "kinetic_energy": "O 78%, Fe 22%", "motion": "stretches Fe–O"}, {"frequency_cm-1": 409, "symmetry": "Ag", "relative_intensity": null, "raman_active": true, "kinetic_energy": "O 92%", "motion": "stretches Fe–O"}, {"frequency_cm-1": 413, "symmetry": "Ag", "relative_intensity": null, "raman_active": true, "kinetic_energy": "O 87%", "motion": "stretches Fe–O"}, {"frequency_cm-1": 425, "symmetry": "Au", "relative_intensity": 9, "raman_active": false, "kinetic_energy": "O 89%", "motion": "stretches Fe–O"}, {"frequency_cm-1": 435, "symmetry": "Ag", "relative_intensity": null, "raman_active": true, "kinetic_energy": "O 96%", "motion": "stretches Fe–O"}, {"frequency_cm-1": 440, "symmetry": "Au", "relative_intensity": 1, "raman_active": false, "kinetic_energy": "O 90%", "motion": "stretches Fe–O"}, {"frequency_cm-1": 447, "symmetry": "Ag", "relative_intensity": null, "raman_active": true, "kinetic_energy": "O 97%", "motion": "stretches Fe–O"}, {"frequency_cm-1": 458, "symmetry": "Ag", "relative_intensity": null, "raman_active": true, "kinetic_energy": "O 89%", "motion": "stretches Fe–O"}, {"frequency_cm-1": 473, "symmetry": "Au", "relative_intensity": 3, "raman_active": false, "kinetic_energy": "O 97%", "motion": "stretches Fe–O"}, {"frequency_cm-1": 489, "symmetry": "Ag", "relative_intensity": null, "raman_active": true, "kinetic_energy": "O 95%", "motion": "stretches Fe–O"}, {"frequency_cm-1": 497, "symmetry": "Au", "relative_intensity": 0, "raman_active": false, "kinetic_energy": "O 99%", "motion": "stretches Fe–O"}, {"frequency_cm-1": 510, "symmetry": "Au", "relative_intensity": 1, "raman_active": false, "kinetic_energy": "O 98%", "motion": "stretches Fe–O"}, {"frequency_cm-1": 521, "symmetry": "Au", "relative_intensity": 4, "raman_active": false, "kinetic_energy": "O 95%", "motion": "stretches Fe–O"}, {"frequency_cm-1": 525, "symmetry": "Ag", "relative_intensity": null, "raman_active": true, "kinetic_energy": "O 97%", "motion": "stretches Fe–O"}, {"frequency_cm-1": 547, "symmetry": "Ag", "relative_intensity": null, "raman_active": true, "kinetic_energy": "O 99%", "motion": "stretches Fe–O"}]}, "structure": {"cell": {"a": 5.263, "b": 6.1, "c": 6.821, "alpha": 103.55, "beta": 97.33, "gamma": 107.57}, "sites": [["Fe", "1a", 0, 0, 0], ["Fe", "2i", 0.1928, 0.8909, 0.3869], ["Fe", "2i", 0.2004, 0.4022, 0.3845], ["Fe", "2i", 0.3705, 0.7906, 0.8011], ["Fe", "2i", 0.4134, 0.3057, 0.8039], ["O", "2i", 0.1101, 0.9481, 0.7036], ["O", "2i", 0.1197, 0.4406, 0.6797], ["O", "2i", 0.3197, 0.329, 0.1122], ["O", "2i", 0.3304, 0.8656, 0.0975], ["O", "2i", 0.4992, 0.2341, 0.4827]], "relaxed_in": "r²SCAN+U (U = 2.5 eV on Fe)", "starting_structure": "a calculated one from the Materials Project"}, "ground_state": {"method": "r²SCAN+U", "program": "dft", "energy_above_hull_meV_per_atom": 42, "magnetic_order": "ferrimagnetic"}, "notes_on_the_results": {"notes": ["The second strongest line, at 343 cm⁻¹, is 86% as strong as the strongest, so a small error could make them change places.", "The Born charges, as means over directions and each element's atoms, are 2.59 for Fe and −2.33 for O. A line's dipole needn't follow from the mean Born charges, since their principal values run from 1.06 to 4.40 for Fe and from −2.78 to −1.83 for O.", "The remaining notes are on the crystal's structure and ground state.", "The lowest calculated mixture of competing phases rests on the fitted energy of Fe, with which that metal's compounds are usually off by 0.1 eV for each of its atoms, and seldom by over 0.3. Alloys and other metal-rich compounds of Fe are left out in r²SCAN+U, and one of them might lower the mixture."]}, "run_times": {"this_property": ["r²SCAN+U finite-difference Γ-point phonons with their ground state (19 atoms, 120 k-points, spin-polarised): 2.0 h on 16 vCPUs (AMD EPYC).", "r²SCAN+U single point with Berry-phase polarisation, 58 runs (19 atoms, 252 k-points, spin-polarised): 4.2 to 11 min each on 16 vCPUs, summing to 7.1 h.", "HSE06 single point (19 atoms, 48 k-points, spin-polarised): 19 min on 16 vCPUs (AMD EPYC).", "HSE06 DFPT permittivity and Born charges with their ground state (19 atoms, 48 k-points, spin-polarised): 1.7 h on 32 vCPUs (AMD EPYC).", "Together these used 206 vCPU-hours."]}}